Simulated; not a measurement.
{"formula": "BaCuTeF", "space_group": "P4/nmm", "property": "the gap and the moments in HISS, a hybrid with two range separations", "method": {"name": "a middle-range hybrid, starting from the crystal as relaxed in r²SCAN", "program": "dft", "run_in": "HISS", "in_general": "HISS has exact exchange only at middle range (Lucero et al., 2012). Spin–orbit coupling and zero-point motion are left out. Allowing for those, in our tests it usually beat HSE06 in main-group semiconductors above 1.5 eV (tetrahedral ones mostly within 0.3), copper and silver halides, and wide-gap ionic crystals, though there it stays too narrow. Narrower gaps were too wide, and transition-metal oxides' by up to 3 eV. The DFT code gives the levels and the moments, and our own scripts find the band edges among them.", "caveats": ["Spin–orbit coupling, which is left out, may narrow this gap. In our tests on 257 tellurides, pooled over methods from PBE and r²SCAN to hybrids and G₀W₀, it took 0.2 eV off the gap in the median, and up to 0.6.", "The authors of HISS fitted its three parameters partly to the band gaps of a small set of solids, and this crystal may have been among them."]}, "notes": ["The DFT code calculated the crystal as relaxed in r²SCAN, with no atom moved, in HISS, which has exact exchange only at middle range, on PBE: at most 36%, where two electrons are 0.8 Å apart, and none where they meet or are far apart."], "values": {"band_gap_by_HISS_in_eV": 2.26, "excess_of_the_least_direct_gap_over_the_band_gap_by_HISS_in_eV": 0}, "structure": {"origin_choice": 2, "cell": {"a": 4.422, "c": 9.415}, "sites": [["Ba", "2c", 0.25, 0.25, 0.3433], ["Cu", "2a", 0.75, 0.25, 0], ["Te", "2c", 0.25, 0.25, 0.8401], ["F", "2b", 0.75, 0.25, 0.5]], "relaxed_in": "r²SCAN", "starting_structure": "a calculated one from the Materials Project"}, "notes_on_the_results": {"notes": ["Band gap (HISS): 2.26 eV, direct, at Γ. Spin–orbit coupling, which is left out, may narrow this gap. In our tests on 257 tellurides, pooled over methods from PBE and r²SCAN to hybrids and G₀W₀, it took 0.2 eV off the gap in the median, and up to 0.6. r²SCAN's own gap is 1.23 eV, and direct."]}, "run_times": {"this_calculation": ["HISS single point (8 atoms, 72 k-points): 21 s on 16 vCPUs (AMD EPYC)."]}}